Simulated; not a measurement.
{"formula": "Cu3Ag", "space_group": "Pmma", "property": "Bader charges", "method": {"name": "r²SCAN, with Bader's analysis of the density", "program": "our DFT code", "known_error": "In our tests on over 100 crystals, our DFT code's and VASP's mean charges of an element differed by 0.01 e in the median, and by about 0.3 e at most, in perchlorates, where our DFT code's match a calculation with all the electrons."}, "notes": ["Sites are numbered by element in the order of the structure's list, and are given only where an element's atoms differ by 0.05 e or more.", "A Bader charge is not an oxidation state: in a salt it's usually smaller, and in an alloy it also counts how the atoms share the space.", "Our own script averages the atoms' charges, and gives any maximum of the density on a bond between two like atoms of a non-metal or metalloid to those atoms.", "Electrons between the atoms, as in an electride, count as an atom's unless the density has a maximum there."], "caution": "The crystal's structure or ground state is in some doubt; see the notes after the results.", "values": {"mean_charges_e": {"Cu": 0.05, "Ag": -0.14}, "charges_of_unlike_sites_e": {"Cu1": 0.03, "Cu2": 0.09, "Cu3": 0.03}, "mean_basin_volumes_Å3": {"Cu": 12.0, "Ag": 15.8}}, "structure": {"cell": {"a": 3.748, "b": 3.706, "c": 7.451}, "sites": [["Cu", "2e", 0.25, 0, 0.1118], ["Cu", "2e", 0.25, 0, 0.642], ["Cu", "2f", 0.25, 0.5, 0.8871], ["Ag", "2f", 0.25, 0.5, 0.3646]], "relaxed_in": "r²SCAN", "starting_structure": "a calculated one from the Open Quantum Materials Database"}, "ground_state": {"method": "r²SCAN", "program": "our DFT code", "energy_above_hull_meV_per_atom": 88, "magnetic_order": "none"}, "notes_on_the_results": {"notes": ["The remaining notes are on the crystal's structure and ground state.", "Another structure of this formula, one from OQMD in space group P4/nmm, lies 31 meV per atom below the crystal."]}, "run_times": {"this_property": ["Our DFT code, r²SCAN single point with Bader charges (8 atoms, 900 k-points): 47 s on 4 vCPUs (AMD EPYC)."]}}